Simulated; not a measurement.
{"formula": "Li2Mg2TeO6", "space_group": "C2/m", "property": "refractive index and optical absorption", "method": {"name": "r²SCAN by independent particles, moved to HSE06's gap, without excitons, local fields, phonons or spin–orbit coupling", "program": "dft", "known_error": "In our tests on 54 crystals with direct gaps over 1.2 eV, it missed the refractive index measured below the gap by 3% on average, while Abbe numbers were about a quarter too high, and absorption near the edge was often only half the measured."}, "notes": ["If p, d or f levels of Te form a band edge, spin–orbit coupling mixes them, which can shrink the spread between polarisations.", "Coordinates of k are in the reciprocal axes of the conventional cell.", "The remaining notes are on the crystal's structure and ground state.", "The gap in r²SCAN is typically 20 to 30% too narrow, by our tests."], "structure": {"cell": {"a": 5.275, "b": 8.904, "c": 5.182, "beta": 109.65}, "sites": [["Li", "4g", 0, 0.1714, 0], ["Mg", "4h", 0, 0.3367, 0.5], ["Te", "2c", 0, 0, 0.5], ["O", "4i", 0.2328, 0, 0.2843], ["O", "8j", 0.2186, 0.16, 0.7195]], "relaxed_in": "r²SCAN", "starting_structure": "a calculated one, made by putting other elements into a structure from the Materials Project or the Crystallography Open Database and relaxing it with the learned potential PET-OMat"}, "values": {"refractive_index_at_long_wavelengths": 1.73, "electronic_permittivity": 2.99, "refractive_index_at_589_nm": 1.75, "refractive_index_at_589_nm_by_polarisation": {"nearly perpendicular to the ab plane": 1.72, "at 5° from a": 1.75, "along b": 1.77}, "birefringence_at_long_wavelengths": 0.052, "birefringence_at_589_nm": 0.054, "abbe_number": 52, "onset_of_direct_absorption_at_1_per_μm_eV": 5.53, "onset_above_band_gap_eV": 0.45, "onset_of_direct_absorption_at_10_per_μm_eV": 6.01, "direct_absorption_at_589_nm_per_μm": 0, "efficiency_of_an_ideal_solar_cell_0.5_μm_thick_by_direct_absorption_percent": 0.0}, "ground_state": {"method": "r²SCAN", "program": "dft", "energy_above_hull_meV_per_atom": 52, "magnetic_order": "none"}, "notes_on_the_results": {"notes": ["Every transition is moved up by 1.14 eV, which makes the least direct gap 5.51 eV, as in HSE06. The band gap in HSE06 is 5.08 eV, and without phonons nothing is absorbed between the two.", "The transition across r²SCAN's least direct gap, at a point near k = (0, 0.11, 0), is allowed: its Kane energy 2|p|²/m is 1.01 eV, as a mean over polarisations.", "Some polarisation reaches 1 per μm at 5.51 eV, and at 5.86 eV all of them do, a spread of 0.35 eV. The first polarisation lies at 35° from c and the last at 15° from a, 90° apart.", "Up to 13 eV, the mean ε₂, smoothed by 0.1 eV, has peaks of 1.8 at 6.8 eV, 1.1 at 8.0 eV and 7.2 at 11.0 eV.", "The onsets share the error of HSE06's gap. In our tests on crystals other than halides to which it gave 4 to 6 eV, HSE06 missed 14 measured band gaps by 0.4 eV on average, nearly always too narrow, and 28 edges of absorption by as much, either way."]}, "run_times": {"this_property": ["HSE06 single point with band energies (11 atoms, 45 k-points, bands at 5 k-points): 12 s on 16 vCPUs (Intel Xeon).", "r²SCAN single point with independent-particle optics (11 atoms, 160 k-points, 80-point k-mesh for the optics, 68 bands, k·p interpolation between the k-points): 25 s on 4 vCPUs (Intel Xeon).", "r²SCAN single point with independent-particle optics (11 atoms, 160 k-points, 1 k-point for the optics, 18 empty bands): 11 s on 4 vCPUs (Intel Xeon).", "Together these used 5.6 vCPU-minutes."]}}